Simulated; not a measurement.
{"formula": "SrCa3Ge2", "space_group": "Pmc2_1", "property": "point defect", "of": {"defect": "interstitial H"}, "method": {"name": "r²SCAN supercell at one k-point, searched from several starting structures in PBEsol, corrected for its size, and set against HSE06's band edges", "program": "VASP 6.6.1, with our DFT code for the band edges and the permittivity, and pydefect 0.10.1 for the correction", "known_error": "Hydrogen's levels were 0.07 eV from measured ones on average in eight semiconductors; formation energies were 0.5 eV off for Schottky and Frenkel pairs, nearly all in halides, and a like calculation of neutral oxygen vacancies was 0.8 eV off."}, "notes": ["Charges from +1 to −1 were calculated, in a supercell of 48 atoms whose images lie 12.0 Å apart. There, at one mean-value k-point, away from Γ, VASP relaxed 13 defect structures with PBEsol, and then, with r²SCAN, the best at each charge that the defect held. A relaxation stops, often at its first step in the second functional, once it is predicted to gain under 4 meV more in the first or 8 meV in the second, and that gain is counted. One that runs out of steps may have up to 50 meV left. The size correction (after Kumagai and Oba) uses a static permittivity of 23 to 26 by axis.", "H₂ is taken as no richer than at 1000 K and 1 bar, and all else is at 0 K.", "Only its likeliest places were calculated, so a lower one may have been missed. Only the nearest neighbours are listed, so longer bonds may be left out."], "structure": {"cell": {"a": 4.894, "b": 9.051, "c": 7.909}, "sites": [["Sr", "2a", 0, 0.071, 0], ["Ca", "2a", 0, 0.33, 0.3693], ["Ca", "2b", 0.5, 0.1798, 0.6684], ["Ca", "2b", 0.5, 0.4262, 0.0429], ["Ge", "2a", 0, 0.3563, 0.7557], ["Ge", "2b", 0.5, 0.1489, 0.2795]], "relaxed_in": "r²SCAN", "starting_structure": "a calculated one from the Alexandria database"}, "values": {"host_band_gap_eV": 0.82, "stable_charges": [1, -1], "transition_levels": [{"charges": "+1/-1", "above_valence_band_eV": 0.2, "below_conduction_band_eV": 0.61}], "formation_energy_with_fermi_level_at_valence_band_top_eV": {"+1": 0.58, "-1": 0.99}, "formation_energy_with_fermi_level_in_mid_gap_eV": 0.58, "growth_for_these_energies": {"favours_the_defect": "most", "chemical_potentials_from_elements_at_0_K_eV": {"H": -0.72}, "in_equilibrium_with": ["the phases into which the crystal would decompose, in its place", "solid Ca₂Ge from the Materials Project", "solid CaH₂ from the Materials Project", "solid Ca₅Ge₃H from the Materials Project"]}}, "ground_state": {"method": "r²SCAN", "program": "our DFT code", "energy_above_hull_meV_per_atom": 6, "magnetic_order": "none"}, "notes_on_the_results": {"notes": ["Aligned by the mean electrostatic potential, HSE06's valence-band top lies 0.09 eV below r²SCAN's, and its conduction-band bottom 0.04 eV above r²SCAN's, whose gap is 0.69 eV with the supercell's settings. Unless it is said below, a deep level stays put while those edges move, so its depth changes by that edge's shift.", "The level (+1/−1) takes more than one electron at once (negative U), and there the charge 0 lies 0.19 eV higher by a hydrogen-like estimate.", "At a charge of +1, it has 1 Ge at 1.66 Å. At a charge of −1, it has 2 Ca at 2.11 to 2.14 Å and 2 Sr at 2.43 Å.", "These energies put the crystal 6 meV per atom above its competing phases of other formulas, which is within the functional's error, so it is taken as level with them, which narrows the chemical potentials' range or fixes them.", "The remaining notes are on the crystal's structure and ground state.", "At its size, the gap in r²SCAN is typically 20 to 40% too narrow, by our tests, and can be under half the real one."]}, "run_times": {"this_property": ["Our DFT code, r²SCAN single point (12 atoms, 45 k-points): 31 s on 4 vCPUs (Intel Xeon).", "Our DFT code, HSE06 single point with band energies (12 atoms, 54 k-points, bands at 2 k-points): 3.1 min on 16 vCPUs (AMD EPYC).", "Our DFT code, r²SCAN single point with band energies (12 atoms, 72 k-points, bands at 4 k-points): 28 s on 4 vCPUs (Intel Xeon).", "Our DFT code, r²SCAN DFPT Γ-point phonons, permittivity and Born charges with their ground state (12 atoms, 108 k-points, further k-points of its own for the field's response): 2.1 min on 16 vCPUs (AMD EPYC).", "pydefect, finite-size charge corrections, 13 runs: 1 to 3 s each on 4 vCPUs, summing to 25 s.", "Its runs, timed or not, include those on the perfect crystal, and any on an element, but not those behind its hull of competing phases."]}}